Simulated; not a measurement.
{"material": "amorphous Hf₈₁Zr₁₉ oxide", "family": "amorphous high-κ oxides", "design": {"base": "Hf", "second": "Zr", "second_percent": 19, "third": null, "third_percent": 0, "fourth": null, "fourth_percent": 0, "nitrogen": 0}, "nominal_atomic_percent": {"Hf": 27.0, "O": 66.67, "Zr": 6.33}, "method": "One cell of this glass, which learned potentials quenched from the melt and DFT then relaxed. One cell's values scatter about the glass's. Springs kept the hot anions from pairing. So fast a quench leaves more disorder than a real glass has, and the composition may really crystallise or unmix. VASP then calculated the cells in r²SCAN+rVV10 at one k-point, without spin. A cell counts as relaxed if no force is over 0.15 eV/Å. A learned potential proposes how the ions follow a strain or a field, and directions in which it slides are pinned. That can leave one cell's modulus a fifth too high. The moduli are Voigt's averages, an upper bound. Neighbours are counted within 1.32 times the cation's usual distance to its three nearest anions, and their means are over the cations. The mean bond length averages each kind of bond's median. The formation energy is from the elements' crystals and molecules, whose runs had their own cutoff and k-meshes, with no correction. The electrons' responses are plain r²SCAN's. The spectrum is of independent electrons on a finer mesh, with the empty bands raised by HSE06's shift. Tauc's line is fitted where α is 30,000 to 200,000 per cm, and no gap is given where it ends well below the cells' lowest transitions. The index is at 633 nm, from ε∞ in a finite field, with that spectrum's dispersion.", "check_against_measurements": {"summary": "Against measurements on dense films and bulk glasses of oxides and oxynitrides, this method's mean error, and its root-mean-square error in a change, were: density 1% low and 5% (45 cases); Young's modulus 18% low and 21% (29 cases); index 1% high and 3% (34 cases); dielectric constant κ 3% low and 37% (76 cases); Tauc gap 13% low and 23% (31 cases, and 1 with no value). Over amorphous materials of all sorts, they were 1% high and 2% for 50 bond lengths, and 1% high and 13% for 53 coordination numbers. No formation energy or thermal conductivity was compared.", "properties": {"density": {"bar": "met", "least_change_taken_as_resolved": "12%"}, "Young's modulus": {"bar": "missed, with an error in a change of 21% (23% among films), against a bar of 11% and 64% for predicting no change", "least_change_taken_as_resolved": "26%"}, "refractive index": {"bar": "missed, with an error in a change of 4.1% among films, against a bar of 3.5% and 19% for predicting no change", "least_change_taken_as_resolved": "7%"}, "dielectric constant κ": {"bar": "missed, with an error in a change of 37% (45% among films), against a bar of 15% and 90% for predicting no change", "least_change_taken_as_resolved": "57%"}, "Tauc gap": {"bar": "missed, with an error in a change of 23%, against a bar of 9% and 39% for predicting no change", "least_change_taken_as_resolved": "26%"}, "mean bond length": {"bar": "missed, with an error in a change of 2.7% among films, against a bar of 2% and 22% for predicting no change", "least_change_taken_as_resolved": "4%"}, "mean coordination number": {"bar": "missed, with an error in a change of 13% (15% among films), against a bar of 10% and 69% for predicting no change", "least_change_taken_as_resolved": "17%"}}}, "atoms_in_the_cell": {"Hf": 27, "O": 66, "Zr": 6}, "density_g_per_cm3": 9.056, "youngs_modulus_gpa": 149.001, "mean_coordination": 6.727, "mean_bond_length_angstrom": 2.124, "formation_energy_ev_per_atom": -3.724, "bulk_modulus_gpa": 127.178, "shear_modulus_gpa": 57.1, "failures": [], "structure_from_the_learned_potential": {"cubic_cell_side_angstrom": 10.602, "positions_angstrom": {"Hf": [[9.922, 7.483, 9.782], [9.647, 8.226, 2.373], [8.085, 0.081, 8.677], [5.785, 5.698, 8.403], [6.839, 8.521, 0.119], [4.731, 2.23, 6.853], [7.025, 9.483, 3.94], [6.145, 0.849, 1.506], [2.06, 3.436, 5.04], [5.374, 9.224, 6.952], [0.962, 10.404, 10.267], [8.911, 4.954, 7.983], [7.452, 6.396, 5.146], [7.714, 5.425, 0.835], [0.647, 6.17, 6.452], [2.145, 9.598, 7.129], [10.037, 2.674, 0.194], [9.574, 4.312, 3.774], [5.872, 3.651, 3.894], [2.5, 2.437, 1.345], [3.789, 0.631, 3.981], [4.179, 10.532, 9.673], [4.092, 6.799, 5.38], [7.489, 1.148, 5.939], [2.642, 4.193, 8.722], [1.713, 8.787, 4.158], [2.498, 7.347, 9.734]], "O": [[3.628, 8.871, 5.767], [10.49, 9.035, 0.713], [7.576, 0.928, 10.508], [6.153, 4.825, 2.216], [4.549, 3.883, 7.97], [3.052, 6.738, 1.161], [3.31, 7.489, 3.62], [4.024, 5.985, 9.555], [5.219, 9.958, 3.101], [3.233, 4.414, 2.442], [5.59, 7.306, 1.362], [8.521, 8.932, 9.43], [0.963, 8.649, 8.939], [9.982, 0.849, 9.616], [4.077, 0.431, 7.604], [0.948, 4.736, 3.916], [6.561, 1.514, 7.942], [2.698, 9.931, 2.823], [1.002, 3.091, 9.377], [9.107, 3.011, 8.869], [6.064, 8.078, 5.156], [1.327, 0.491, 8.101], [0.624, 1.216, 1.307], [0.858, 6.531, 0.16], [8.472, 7.405, 0.896], [1.87, 5.989, 8.218], [2.395, 2.876, 7.034], [9.323, 5.492, 2.251], [7.683, 4.468, 4.385], [8.245, 7.856, 3.847], [4.935, 7.112, 7.215], [0.821, 3.818, 1.261], [9.529, 2.523, 2.878], [6.057, 9.555, 8.96], [6.369, 2.818, 5.75], [9.114, 5.512, 9.881], [5.491, 5.505, 4.886], [0.261, 2.387, 5.308], [9.535, 5.896, 5.31], [8.342, 0.331, 4.367], [9.954, 6.787, 7.86], [6.604, 2.04, 3.011], [5.216, 9.771, 0.656], [1.134, 8.119, 6.031], [4.02, 2.645, 4.898], [6.021, 4.517, 10.34], [2.838, 9.124, 0.22], [3.293, 3.796, 0.007], [5.485, 0.334, 5.431], [1.996, 2.05, 3.423], [8.19, 3.439, 0.626], [1.985, 0.054, 5.219], [3.509, 8.835, 8.45], [2.653, 1.028, 10.419], [0.026, 4.251, 7.064], [7.453, 6.266, 7.077], [2.595, 5.442, 5.716], [7.069, 4.138, 8.088], [0.715, 7.319, 3.006], [6.787, 6.775, 9.744], [4.185, 1.59, 2.214], [7.52, 9.669, 1.935], [9.14, 1.049, 7.101], [10.565, 9.711, 3.485], [7.343, 9.852, 6.781], [5.239, 1.654, 10.371]], "Zr": [[0.108, 1.151, 3.602], [3.984, 8.529, 1.89], [0.187, 2.165, 7.666], [4.513, 5.248, 0.997], [1.454, 5.593, 2.008], [6.872, 2.788, 9.629]]}}, "structure_relaxed_by_dft": {"cubic_cell_side_angstrom": 10.56, "positions_angstrom": {"Hf": [[9.88, 7.448, 9.709], [9.603, 8.148, 2.356], [8.063, 0.107, 8.627], [5.757, 5.68, 8.362], [6.836, 8.513, 0.102], [4.705, 2.223, 6.828], [7.032, 9.456, 3.967], [6.158, 0.846, 1.523], [2.006, 3.399, 5.009], [5.363, 9.188, 6.92], [0.974, 10.348, 10.237], [8.885, 4.933, 7.91], [7.419, 6.337, 5.116], [7.674, 5.423, 0.849], [0.675, 6.11, 6.395], [2.138, 9.555, 7.104], [9.953, 2.632, 0.292], [9.546, 4.216, 3.77], [5.793, 3.621, 3.863], [2.487, 2.424, 1.354], [3.782, 0.624, 3.977], [4.184, 10.508, 9.641], [4.073, 6.772, 5.359], [7.47, 1.196, 5.89], [2.603, 4.168, 8.692], [1.692, 8.768, 4.134], [2.493, 7.321, 9.692]], "O": [[3.629, 8.878, 5.722], [10.457, 8.977, 0.703], [7.577, 0.93, 10.49], [6.114, 4.776, 2.2], [4.519, 3.851, 7.973], [3.033, 6.721, 1.155], [3.287, 7.45, 3.609], [3.991, 5.954, 9.51], [5.222, 9.907, 3.111], [3.229, 4.383, 2.465], [5.595, 7.263, 1.369], [8.5, 8.912, 9.373], [0.962, 8.605, 8.886], [9.949, 0.853, 9.575], [4.07, 0.424, 7.571], [0.943, 4.793, 3.948], [6.545, 1.519, 7.895], [2.702, 9.894, 2.807], [0.995, 3.06, 9.42], [9.064, 3.014, 8.883], [6.041, 8.041, 5.136], [1.348, 0.477, 8.115], [0.629, 1.16, 1.318], [0.84, 6.491, 0.152], [8.438, 7.384, 0.864], [1.867, 5.973, 8.171], [2.356, 2.826, 7.001], [9.32, 5.493, 2.257], [7.643, 4.414, 4.304], [8.234, 7.815, 3.867], [4.89, 7.097, 7.188], [0.816, 3.789, 1.299], [9.464, 2.519, 2.646], [6.053, 9.554, 8.914], [6.326, 2.856, 5.739], [9.018, 5.514, 9.81], [5.466, 5.48, 4.849], [0.078, 2.519, 5.096], [9.453, 5.746, 5.368], [8.4, 0.368, 4.345], [9.938, 6.745, 7.794], [6.592, 1.977, 3.084], [5.215, 9.744, 0.67], [1.171, 8.051, 5.996], [3.985, 2.628, 4.879], [5.995, 4.541, 10.282], [2.84, 9.098, 0.218], [3.276, 3.781, 0.014], [5.491, 0.36, 5.415], [1.963, 2.018, 3.413], [8.109, 3.449, 0.63], [1.943, 0.073, 5.217], [3.509, 8.804, 8.42], [2.659, 1.034, 10.392], [0.096, 4.201, 7.082], [7.404, 6.263, 7.052], [2.628, 5.369, 5.72], [7.043, 4.124, 8.026], [0.726, 7.293, 3.007], [6.721, 6.8, 9.681], [4.195, 1.601, 2.224], [7.519, 9.628, 1.961], [9.11, 1.088, 7.068], [10.515, 9.651, 3.446], [7.337, 9.836, 6.709], [5.238, 1.659, 10.335]], "Zr": [[0.013, 1.129, 3.513], [3.992, 8.489, 1.892], [0.187, 2.144, 7.737], [4.485, 5.225, 0.993], [1.433, 5.581, 2.014], [6.843, 2.805, 9.585]]}}, "run_times": ["melt and quench on the learned potential PET-MAD-S 1.6 (with VASP's single points, to correct its pressure), 6 runs (99 to 102 atoms): 5,517 to 12,728 s each on 4 vCPUs (AMD EPYC, Intel Xeon).", "r²SCAN+rVV10 relaxation in VASP, 6 runs (99 to 102 atoms): 254 to 931 s each on 16 vCPUs (AMD EPYC, Intel Xeon).", "r²SCAN response to a field in VASP, 4 runs (99 to 102 atoms): 890 to 2,218 s each on 16 vCPUs (AMD EPYC, Intel Xeon).", "r²SCAN+rVV10 force constants in VASP, 4 runs (99 to 102 atoms): 516 to 913 s each on 16 vCPUs (AMD EPYC).", "r²SCAN+rVV10 elastic constants in VASP, 6 runs (99 to 102 atoms): 787 to 1,618 s each on 16 vCPUs (AMD EPYC, Intel Xeon).", "HSE06 levels in VASP, 4 runs (99 to 102 atoms): 236 to 377 s each on 16 vCPUs (AMD EPYC, Intel Xeon).", "r²SCAN optical spectrum in VASP, 4 runs (99 to 102 atoms): 540 to 935 s each on 16 vCPUs (AMD EPYC, Intel Xeon)."]}